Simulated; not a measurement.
{"formula": "Ag4SeF2", "space_group": "Fdd2", "property": "Bader charges", "method": {"name": "r²SCAN, with Bader's analysis of the density", "program": "our DFT code", "known_error": "In our tests on over 100 crystals, our DFT code's and VASP's mean charges of an element differed by 0.01 e in the median, and by about 0.3 e at most, in perchlorates, where our DFT code's match a calculation with all the electrons."}, "notes": ["Sites are numbered by element in the order of the structure's list, and are given only where an element's atoms differ by 0.05 e or more.", "A Bader charge is not an oxidation state: in a salt it's usually smaller, and in an alloy it also counts how the atoms share the space.", "Our own script averages the atoms' charges, and gives any maximum of the density on a bond between two like atoms of a non-metal or metalloid to those atoms.", "Electrons between the atoms, as in an electride, count as an atom's unless the density has a maximum there.", "The remaining notes are on the crystal's structure and ground state.", "r²SCAN puts Cu's and Ag's filled d levels too high, so such a compound's gap is typically 0.6 to 1.1 eV too narrow, and can close."], "values": {"mean_charges_e": {"Ag": 0.51, "Se": -0.51, "F": -0.76}, "charges_of_unlike_sites_e": {"Ag1": 0.46, "Ag2": 0.56}, "mean_basin_volumes_Å3": {"Ag": 19.1, "Se": 22.7, "F": 13.0}}, "structure": {"cell": {"a": 9.685, "b": 13.895, "c": 7.446}, "sites": [["Ag", "16b", 0.0835, 0.0901, 0], ["Ag", "16b", 0.1172, 0.1652, 0.6313], ["Se", "8a", 0, 0, 0.7146], ["F", "16b", 0.1121, 0.0766, 0.3107]], "relaxed_in": "r²SCAN", "starting_structure": "a calculated one from the Alexandria database"}, "ground_state": {"method": "r²SCAN", "program": "our DFT code", "energy_above_hull_meV_per_atom": 16, "magnetic_order": "none"}, "run_times": {"this_property": ["Our DFT code, r²SCAN single point with Bader charges (14 atoms, 384 k-points): 21 s on 16 vCPUs (AMD EPYC)."]}}